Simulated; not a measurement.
{"formula": "Y3RhSn3", "space_group": "C2/m", "property": "plasma frequency and Fermi velocity", "method": {"name": "r²SCAN", "program": "The DFT code and BoltzTraP2 26.3.1", "known_error": "In our tests on 28 metals, its plasma frequencies missed the measured ones by 13% in the median and were mostly too high, most of all in the magnets Fe and FeSn, at 1.7 and 2.6 times the measured."}, "notes": ["BoltzTraP2 interpolated the bands from 1256 irreducible k-points. The sums over the Fermi surface are at 300 K, without spin–orbit coupling. The plasma frequency is Drude's, unscreened. All electrons are taken to have one mean free path λ, which isn't calculated. Correlations that make electrons heavier are left out."], "values": {"plasma_frequency_eV": 2.45, "rms_fermi_velocity_1e5_m_per_s": 3.19, "resistivity_times_mean_free_path_1e-16_ohm_m2": 28.2, "lowest_plasma_frequency_eV": 1.82, "highest_plasma_frequency_eV": 2.74, "resistivity_times_mean_free_path_along_best_axis_1e-16_ohm_m2": 22.3, "resistivity_times_mean_free_path_along_worst_axis_1e-16_ohm_m2": 44.7}, "structure": {"cell": {"a": 11.123, "b": 4.479, "c": 14.891, "beta": 109.22}, "sites": [["Y", "4i", 0.0235, 0, 0.3812], ["Y", "4i", 0.0985, 0, 0.9218], ["Y", "4i", 0.2373, 0, 0.2389], ["Rh", "4i", 0.2572, 0, 0.6134], ["Sn", "4i", 0.3535, 0, 0.4627], ["Sn", "4i", 0.3722, 0, 0.9234], ["Sn", "4i", 0.4764, 0, 0.7644]], "relaxed_in": "r²SCAN", "starting_structure": "a calculated one from the Alexandria database"}, "ground_state": {"method": "r²SCAN", "program": "dft", "energy_above_hull_meV_per_atom": 13, "magnetic_order": "none"}, "notes_on_the_results": {"notes": ["The plasma frequency is 2.74 eV along b, 2.68 along a and 1.82 normal to the ab plane, with a root mean square of 2.45. On their own k-mesh, these sums have 0.56 states per eV and atom at the Fermi level.", "The resistivity times λ is 22.3 × 10⁻¹⁶ Ω m² at 2° from a, 25.5 along b and 44.7 at 2° from the normal to the ab plane, with a harmonic mean of 28.2."]}, "run_times": {"this_property": ["r²SCAN single point with band energies, 7 runs (14 atoms, 144 k-points): from 17 s (bands at 82 k-points) to 54 s (bands at 1,256 k-points) on 16 vCPUs (AMD EPYC), summing to 4.5 min.", "BoltzTraP2, band interpolation and Boltzmann transport, 4 runs (14 atoms, 8 bands): from 2 s (82 irreducible k-points) to 8 s (1,256 irreducible k-points) on 4 vCPUs (Intel Xeon), summing to 15 s.", "Together these used 73 vCPU-minutes."]}}